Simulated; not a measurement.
{"formula": "IrSn2", "space_group": "Fm-3m", "property": "phonon spectrum", "method": {"name": "harmonic phonons by finite displacements in r²SCAN", "program": "The DFT code for the forces and phonopy 4.13 for the interpolation, with our own scripts for the force constants and sums", "known_error": "In our tests on crystals that r²SCAN makes metals without moments, the entropy at 298 K was typically 2% from the measured one and at worst 13% too low (13 crystals), the highest optical frequency at Γ, without any longitudinal shift, typically 4% and at worst 14% (14), and the zone's boundary wasn't tested."}, "notes": ["The force constants are from frozen waves at 6 distinct wavevectors, on a superlattice that is at least 12 Å across.", "The electrons are smeared by 0.15 eV, which weakens any anomaly that comes from the Fermi surface.", "The sums over the modes are given whether or not the crystal survives to each temperature, and leave out anharmonicity, thermal expansion and the electrons' part.", "The k-points can move a metal's low modes far: in our tests a denser mesh raised one by half in one metal, and made a large imaginary one real in another.", "An instability that the Fermi surface causes between the calculated wavevectors could be missed, as could a weak one to a uniform strain.", "The Debye temperature is that of a Debye spectrum with the same mean frequency, and can lie far from the usual one, which rests on the sound waves.", "The dispersion's lines are in the reciprocal axes of the conventional cell, and run from Γ up to the wave that doubles the primitive cell. A point with * is interpolated, which is least sure for the lowest branches, and can make a real mode imaginary.", "The values leave out spin–orbit coupling."], "caution": "The crystal's structure or ground state is in some doubt; see the notes after the results.", "structure": {"cell": {"a": 6.367}, "sites": [["Ir", "4a", 0, 0, 0], ["Sn", "8c", 0.25, 0.25, 0.25]], "relaxed_in": "r²SCAN", "starting_structure": "a measured one from the Crystallography Open Database"}, "values": {"has_imaginary_modes": false, "highest_frequency_cm-1": 180, "optical_frequencies_at_gamma_cm-1": [142, 142, 142, 144, 144, 144], "frequencies_at_zone_boundary_cm-1": {"L": [58, 58, 128, 134, 134, 147, 156, 156, 157], "X": [85, 93, 93, 98, 98, 110, 171, 175, 175]}, "dispersion_cm-1": {"(ζ, 0, 0)": {"ζ = 0": [0, 0, 0, 142, 142, 142, 144, 144, 144], "ζ = 1/4*": [24, 24, 52, 133, 133, 139, 149, 155, 155], "ζ = 1/2": [50, 50, 88, 123, 123, 126, 161, 166, 166], "ζ = 3/4*": [75, 75, 101, 105, 111, 111, 169, 173, 173], "ζ = 1": [85, 93, 93, 98, 98, 110, 171, 175, 175]}, "(ζ, ζ, 0)": {"ζ = 0": [0, 0, 0, 142, 142, 142, 144, 144, 144], "ζ = 1/4*": [33, 33, 71, 125, 138, 141, 147, 156, 160], "ζ = 1/2": [59, 67, 104, 108, 128, 149, 152, 158, 173], "ζ = 3/4*": [81, 87, 94, 100, 109, 124, 170, 171, 177], "ζ = 1": [85, 93, 93, 98, 98, 110, 171, 175, 175]}, "(ζ, ζ, ζ)": {"ζ = 0": [0, 0, 0, 142, 142, 142, 144, 144, 144], "ζ = 1/8*": [20, 20, 46, 134, 138, 138, 149, 149, 154], "ζ = 1/4*": [39, 39, 86, 134, 135, 135, 154, 154, 161], "ζ = 3/8*": [53, 53, 116, 134, 134, 141, 156, 156, 160], "ζ = 1/2": [58, 58, 128, 134, 134, 147, 156, 156, 157]}}, "density_of_states": {"bin_width_cm-1": 10, "percent_of_modes": [0, 0, 1, 1, 2, 4, 6, 5, 5, 5, 10, 9, 8, 7, 6, 9, 12, 11]}, "mean_frequency_cm-1": 121, "mean_frequency_by_element_cm-1": {"Ir": 102, "Sn": 131}, "debye_temperature_of_the_mean_frequency_K": 233, "widest_gap_cm-1": 0, "zero_point_energy_meV_per_atom": 22.5, "vibrational_free_energy_meV_per_atom": {"50 K": 22, "100 K": 16, "200 K": -9, "298 K": -45, "600 K": -202, "1000 K": -469}, "vibrational_entropy_J_per_K_mol_atoms": {"50 K": 5.4, "100 K": 15.9, "200 K": 30.9, "298 K": 40.4, "600 K": 57.6, "1000 K": 70.3}, "isochoric_heat_capacity_J_per_K_mol_atoms": {"50 K": 10.6, "100 K": 19.2, "200 K": 23.3, "298 K": 24.2, "600 K": 24.8, "1000 K": 24.9}, "isochoric_specific_heat_at_298_K_J_per_g_K": 0.169, "mean_on_site_force_constant_N_per_m": {"Ir": 135, "Sn": 129}, "rms_displacement_along_one_axis_at_298_K_Å": {"Ir": 0.081, "Sn": 0.08}, "rms_displacement_along_one_axis_at_0_K_Å": {"Ir": 0.032, "Sn": 0.035}}, "ground_state": {"method": "r²SCAN", "program": "dft", "energy_above_hull_meV_per_atom": 0, "magnetic_order": "none"}, "notes_on_the_results": {"notes": ["The zone's boundary is listed only where a wave doubles the cell. The softest mode there has 67% of its kinetic energy on Ir and 33% on Sn, and moves the atoms mostly across the wavevector. Ir moves furthest.", "The spectrum has no gap wider than 6 cm⁻¹.", "The remaining notes are on the crystal's structure and ground state.", "Learned potentials relaxed some other structures of this formula and put them higher, and DFT didn't calculate them, so one may still be lower."]}, "run_times": {"this_property": ["r²SCAN single point (3 atoms, 3,456 k-points): 9 s on 4 vCPUs (Intel Xeon).", "r²SCAN single point, 9 runs: from 43 s (3 atoms, 3,456 k-points) to 2.4 min (12 atoms, 864 k-points) on 16 vCPUs, summing to 14 min.", "phonopy, phonon spectrum and thermal properties from given force constants (3 atoms): 1 s on 4 vCPUs (Intel Xeon).", "phonopy, phonon density of states from given force constants (3 atoms): 1 s on 4 vCPUs (Intel Xeon).", "phonopy, phonon dispersion from given force constants (3 atoms): 1 s on 4 vCPUs (Intel Xeon).", "Together these used 3.7 vCPU-hours."]}}